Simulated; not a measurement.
{"formula": "NiMn5(PO4)6", "space_group": "R3", "property": "Bader charges", "method": {"name": "r²SCAN+U (U = 2.4 eV on Ni and 1.7 eV on Mn), with Bader's analysis of the density", "program": "our DFT code", "known_error": "In our tests on over 100 crystals, our DFT code's and VASP's mean charges of an element differed by 0.01 e in the median, and by about 0.3 e at most, in perchlorates, where our DFT code's match a calculation with all the electrons."}, "notes": ["Sites are numbered by element in the order of the structure's list, and are given only where an element's atoms differ by 0.05 e or more.", "A Bader charge is not an oxidation state: in a salt it's usually smaller, and in an alloy it also counts how the atoms share the space.", "Our own script averages the atoms' charges, and gives any maximum of the density on a bond between two like atoms of a non-metal or metalloid to those atoms.", "The remaining notes are on the crystal's structure and ground state.", "In our tests on oxides, the gap in r²SCAN with a U missed measured ones by 0.5 eV on average, and was about as often too wide as too narrow.", "r²SCAN+U can choose the wrong magnetic order, or give one to a crystal that really has none."], "caution": "The crystal's structure or ground state is in some doubt; see the notes after the results.", "structure": {"cell": {"a": 8.391, "c": 20.745}, "sites": [["Ni", "3a", 0, 0, 0.0023], ["Mn", "3a", 0, 0, 0.1402], ["Mn", "3a", 0, 0, 0.2856], ["Mn", "3a", 0, 0, 0.4991], ["Mn", "3a", 0, 0, 0.6413], ["Mn", "3a", 0, 0, 0.7867], ["P", "9b", 0.0049, 0.7172, 0.3941], ["P", "9b", 0.0009, 0.2912, 0.8941], ["O", "9b", 0.0172, 0.8171, 0.3309], ["O", "9b", 0.0094, 0.1949, 0.8322], ["O", "9b", -0.0105, 0.1687, 0.559], ["O", "9b", 0.0457, 0.8411, 0.0694], ["O", "9b", 0.1445, 0.4495, 0.622], ["O", "9b", 0.1325, 0.629, 0.1199], ["O", "9b", 0.1856, 0.479, 0.8896], ["O", "9b", 0.1699, 0.6808, 0.3894]], "relaxed_in": "r²SCAN+U (U = 2.4 eV on Ni and 1.7 eV on Mn)", "starting_structure": "a calculated one from the Materials Project"}, "values": {"mean_charges_e": {"Ni": 1.47, "Mn": 1.94, "P": 3.89, "O": -1.44}, "charges_of_unlike_sites_e": {"Mn1": 1.65, "Mn2": 2.13, "Mn3": 2.15, "Mn4": 1.65, "Mn5": 2.14, "O1": -1.42, "O2": -1.4, "O3": -1.43, "O4": -1.52, "O5": -1.51, "O6": -1.42, "O7": -1.41, "O8": -1.42}, "mean_basin_volumes_Å3": {"Ni": 8.5, "Mn": 8.5, "P": 2.8, "O": 14.7}}, "ground_state": {"method": "r²SCAN+U", "program": "our DFT code", "energy_above_hull_meV_per_atom": 61, "magnetic_order": "ferrimagnetic", "kind_of_order_is_decided_in_this_method": false}, "notes_on_the_results": {"notes": ["The remaining notes are on the crystal's structure and ground state.", "The magnetic order is undecided, since the lowest states are too close to rank with confidence."]}, "run_times": {"this_property": ["Our DFT code, r²SCAN+U single point with Bader charges (36 atoms, 128 k-points, spin-polarised): 1.9 min on 16 vCPUs (AMD EPYC)."]}}